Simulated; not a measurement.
{"formula": "BeZnSn2As4", "space_group": "I-4", "property": "point defect", "of": {"defect": "As vacancy"}, "method": {"name": "r²SCAN supercell at one k-point, searched from several starting structures in PBEsol, corrected for its size, and set against HSE06's band edges", "program": "VASP 6.6.1, with our DFT code for the band edges and the permittivity, and pydefect 0.10.1 for the correction", "known_error": "Seven anion vacancies' levels were 0.6 eV from measured ones on average; formation energies were 0.5 eV off for Schottky and Frenkel pairs, nearly all in halides, and a like calculation of neutral oxygen vacancies was 0.8 eV off."}, "notes": ["Charges from +3 to −1 were calculated, in a supercell of 48 atoms whose images lie 10.7 Å apart. There, at one mean-value k-point, away from Γ, VASP relaxed twelve defect structures with PBEsol, and then, with r²SCAN, the best at each charge that the defect held. A relaxation stops, often at its first step in the second functional, once it is predicted to gain under 4 meV more in the first or 8 meV in the second, and that gain is counted. One that runs out of steps may have up to 50 meV left. The size correction (after Kumagai and Oba) uses a static permittivity of 14.3 to 14.4 by axis.", "The remaining notes are on the crystal's structure and ground state.", "With spin–orbit coupling a gap in r²SCAN is usually too narrow, so it needn't be nearer the real one than the gap without."], "caution": "Some of these results are doubtful; see the notes after them.", "values": {"host_band_gap_eV": 1.15, "stable_charges": [1, 0, -1], "transition_levels": [{"charges": "+1/0", "above_valence_band_eV": 0.19, "below_conduction_band_eV": 0.96}, {"charges": "0/-1", "above_valence_band_eV": 0.54, "below_conduction_band_eV": 0.61}], "formation_energy_with_fermi_level_at_valence_band_top_eV": {"+1": 1.34, "0": 1.52, "-1": 2.06}, "formation_energy_with_fermi_level_in_mid_gap_eV": 1.49, "growth_for_these_energies": {"favours_the_defect": "most", "chemical_potentials_from_elements_at_0_K_eV": {"As": -0.5}, "in_equilibrium_with": ["the phases into which the crystal would decompose, in its place", "elemental Be", "elemental Sn", "solid BeSnAs₂ from the Materials Project"]}, "opposite_growth": {"chemical_potentials_from_elements_at_0_K_eV": {"As": 0.0}, "in_equilibrium_with": ["the phases into which the crystal would decompose, in its place", "elemental As"], "adds_to_formation_energy_eV": 0.5}, "unpaired_electrons": {"+1": 0, "0": 1, "-1": 0}, "capture_of_a_carrier": {"charge_before": 0, "captures": "electron", "zero_phonon_line_eV": 0.61, "relaxation_energy_eV": 0.16, "mean_phonon_energy_meV": 20, "huang_rhys_factor": 7.9, "classical_barrier_to_nonradiative_capture_eV": 0.31, "emission_peak_if_radiative_eV": 0.45, "emission_width_at_300_K_eV": 0.22}}, "structure": {"cell": {"a": 5.73, "c": 11.554}, "sites": [["Be", "2a", 0, 0, 0], ["Zn", "2c", 0, 0.5, 0.25], ["Sn", "2b", 0, 0, 0.5], ["Sn", "2d", 0, 0.5, 0.75], ["As", "8g", 0.2119, 0.2362, 0.1197]], "relaxed_in": "r²SCAN", "starting_structure": "a calculated one from the Open Quantum Materials Database"}, "ground_state": {"method": "r²SCAN", "program": "our DFT code", "energy_above_hull_meV_per_atom": 5, "magnetic_order": "none"}, "notes_on_the_results": {"notes": ["Aligned by the mean electrostatic potential, HSE06's valence-band top lies 0.19 eV below r²SCAN's, and its conduction-band bottom 0.17 eV above r²SCAN's, whose gap is 0.79 eV with the supercell's settings. These values leave out spin–orbit coupling, which narrows the ground state's gap by 0.11 eV. Unless it is said below, a deep level stays put while those edges move, so its depth changes by that edge's shift.", "At a charge of +1, its nearest Be (at first 2.28 Å away) moves about 0.55 Å outwards, its nearest Zn (at first 2.45 Å away) moves about 0.4 Å outwards, and its 2 nearest Sn (at first 2.62 Å away) move about 0.25 Å inwards. At a charge of 0, with one unpaired electron and 63% of the atoms' spin on two Sn and two As, its nearest Be (at first 2.28 Å away) moves about 0.5 Å outwards, its nearest Zn (at first 2.45 Å away) moves about 0.35 Å outwards, and its 2 nearest Sn (at first 2.62 Å away) move about 0.4 Å inwards. At a charge of −1, its nearest Be (at first 2.28 Å away) moves about 0.5 Å outwards, its nearest Zn (at first 2.45 Å away) moves about 0.25 Å outwards, and its 2 nearest Sn (at first 2.62 Å away) move about 0.45 Å inwards.", "These energies put the crystal 5 meV per atom above its competing phases of other formulas, which is within the functional's error, so it is taken as level with them, which narrows the chemical potentials' range or fixes them.", "At a charge of 0 the defect can capture an electron from the conduction-band bottom, which frees 0.61 eV. The atoms then move, by 3.4 amu^½ Å in mass-weighted distance, and give 0.16 eV to phonons, so the emission peaks at 0.45 eV. Of that relaxation, 0.02 eV is the correction for the cell's size, mostly for the ions' polarisation beyond it. The motion and its forces are only those within the cell. By the forces that set off that motion, the phonons' mean energy is 20 meV, and so the Huang–Rhys factor is 7.9. That makes the band 0.14 eV wide at half its height in the cold, and 0.22 eV at 300 K. The two states' parabolas cross 0.31 eV up, which is the classical barrier to capture without light. Any error in HSE06's gap passes into these energies. Stiff modes rule the phonons' mean energy, so the Huang–Rhys factor is a lower bound. In our tests in GaN, this method's emission peaks were 0.15 to 0.9 eV too low.", "The level (+1/0) lies inside r²SCAN's own valence band, and would leave the gap if it moved with that edge to HSE06's.", "The remaining notes are on the crystal's structure and ground state.", "At its size, the gap in r²SCAN is typically 20 to 40% too narrow, by our tests, and can be under half the real one."]}, "run_times": {"this_property": ["Our DFT code, r²SCAN single point (8 atoms, 4×4×4 k-mesh): 10 s on 4 vCPUs (Intel Xeon Platinum 8488C).", "Our DFT code, HSE06 single point with band energies (8 atoms, 75 k-points, bands at 2 k-points): 56 s on 16 vCPUs (AMD EPYC).", "Our DFT code, r²SCAN single point with band energies (8 atoms, 5×5×5 k-mesh, bands at 4 k-points): 11 s on 4 vCPUs (Intel Xeon Platinum 8488C).", "Our DFT code, r²SCAN DFPT Γ-point phonons, permittivity and Born charges with their ground state (8 atoms, 200 k-points, further k-points of its own for the field's response): 5.3 min on 4 vCPUs (Intel Xeon 6975P-C).", "pydefect, finite-size charge corrections, 13 runs: 1 to 3 s each on 4 vCPUs, summing to 26 s.", "Its runs, timed or not, include those on the perfect crystal, and any on an element, but not those behind its hull of competing phases."]}}